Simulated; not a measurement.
{"formula": "Ca2Rh3P3", "space_group": "Immm", "property": "orbital make-up of the electronic states", "method": {"name": "r²SCAN, with Löwdin's projections of the states", "program": "our DFT code", "known_error": "In our tests on 61 crystals, our DFT code and VASP agreed within 0.05 eV on a centre and 1 point on a share nine times in ten, but another choice of orbitals often changes a share by 10 to 60% of itself, and typically moves a centre by 0.1 eV, or by 0.3 for an early metal's d and 0.7 for a metal's p."}, "notes": ["Our DFT code projects the states on free atoms' orbitals, made orthogonal by Löwdin's method, and our own script averages over energy, so counts and shares are approximate.", "A shell's centre is the mean energy of the middle 80% of its filled states, over all its element's atoms, and its marks are the means around their 10% and 90% points. Its count includes its share of the bonds, so a formally empty shell has one too.", "Energies are from the Fermi level, and states are counted down to −12 eV, or −17 for P 3p. A shell may have gaps between its marks, so its centre is a mean and needn't be a level. Weight in a distant band can pull a mark far out, and the centre too.", "Densities of states are of both spins, and are converged to about 5%, except beside narrow peaks and in dips. Those at the Fermi level are averaged over about 0.1 eV, so beside a steep edge they take in its tail.", "The rest of the states lies in shells that aren't named, such as most elements' outer s, or in no orbital, as between the atoms. Most metals' empty p shells aren't projected on, so their neighbours' counts and shares take in part of that weight.", "The empty d shell of Ca is projected on for the shares, and not for the counts.", "The d shell of Ca is wide enough to take in part of the neighbours' states, so its weight at the Fermi level can be too high."], "values": {"filled_shells": {"Rh 4d": {"electrons_per_atom": 8.4, "centre_eV": -2.9, "lower_mark_eV": -5.5, "upper_mark_eV": -1.0}, "P 3p": {"electrons_per_atom": 3.8, "centre_eV": -4.4, "lower_mark_eV": -6.9, "upper_mark_eV": -0.9}}, "states_at_the_fermi_level_per_eV_per_atom": 0.31, "mean_states_per_eV_per_atom_in_ranges_from_the_fermi_level": {"−1.5 to 0 eV": 0.61, "−0.3 to 0 eV": 0.36, "0 to 0.3 eV": 0.31, "0 to 1.5 eV": 0.38}, "shares_at_the_fermi_level_percent": {"Rh 4d": 46, "P 3p": 28, "Ca 3d": 12, "the rest": 13}, "states_at_the_fermi_level_per_eV_per_atom_of_its_element": {"Ca 3d": 0.15, "Rh 4d": 0.38, "P 3p": 0.23}}, "structure": {"cell": {"a": 3.979, "b": 4.019, "c": 33.642}, "sites": [["Ca", "4i", 0, 0, 0.1753], ["Ca", "4j", 0.5, 0, 0.0723], ["Rh", "2a", 0, 0, 0], ["Rh", "2c", 0.5, 0.5, 0], ["Rh", "4j", 0.5, 0, 0.2526], ["Rh", "4j", 0.5, 0, 0.39], ["P", "4i", 0, 0, 0.2887], ["P", "4i", 0, 0, 0.3562], ["P", "4j", 0.5, 0, 0.4583]], "relaxed_in": "r²SCAN", "starting_structure": "a calculated one, made by putting other elements into a structure from the Materials Project or the Crystallography Open Database and relaxing it with the learned potential PET-OMat"}, "ground_state": {"method": "r²SCAN", "program": "our DFT code", "energy_above_hull_meV_per_atom": 41, "magnetic_order": "none"}, "notes_on_the_results": {"notes": ["Within 1.5 eV of the Fermi level the density of states, per eV and atom and averaged over about 0.1 eV, is highest (0.99) at the lower end of that range. Within 1.5 eV of the Fermi level it is lowest (0.26) at the upper end of that range.", "The remaining notes are on the crystal's structure and ground state.", "Another structure of this formula, one from OQMD in space group Pmmn, lies 31 meV per atom below the crystal."]}, "run_times": {"this_property": ["Our DFT code, r²SCAN single point with density of states, 2 runs (16 atoms, 9×9×9 k-mesh, 17×17×17 k-mesh for the density of states): 76 s to 2.8 min each on 16 vCPUs.", "Of these, the runs added for the analysis of the shells (methods run: r²SCAN) used 45 vCPU-minutes.", "Of these, the runs added for the analysis of the Fermi level (methods run: r²SCAN) used 20 vCPU-minutes.", "A calculation may also rest on runs that weren't added for it."]}}